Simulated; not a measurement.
{"formula": "Ge4Se3S", "space_group": "P-1", "property": "a dopant's or impurity's charge states, levels and formation energy", "of": {"defect": "interstitial Mn"}, "series": ["Guests between the atoms in Ge4Se3S (P-1)", "Mn between the atoms in different crystals"], "results": {"r²SCAN+rVV10": {"method": {"name": "r²SCAN+rVV10 supercell at one k-point, searched from several starting structures in PBEsol, with more supplied afterwards, corrected for its size, and set against HSE06's band edges, with the energies of the states that are stable or nearly so from a larger supercell of 144 atoms at four k-points", "program": "VASP 6.6.1 for the supercells and the alignment of the band edges, and our DFT code for the host's permittivities, gap in HSE06 and competing phases, with our own scripts for the search, the relaxations and the size correction", "known_error": "As it's run here, against 10 measured levels of interstitials (all in Si or Ge), this method was 0.08 eV off on average, or 7% of the gap (18% at worst), where guessing mid-gap is 27% off. Any that it didn't find in the gap (2) count as at its edge. That passed our mark. The tests of the method as it's run here weren't blind: the calculation, and our rules for which values count, were refined after results on those cases had been seen, though nothing was fitted to them. Formation energies were checked only for 8 interstitial 3d metals in Si, and were 0.43 eV (16%) from measured ones on average, and mostly too low.", "formation_energies": "They are VASP's, all lowered by 0.01 eV, which is our DFT code's difference from it on single points at a charge of 0, each with its own elements. That is because VASP's PAW files here are lighter."}, "values": {"host_band_gap_in_HSE06_eV": 1.46, "stable_charges": [2, 0, -2], "further_charges_may_be_stable": true, "transition_levels": [{"charges": "+2/0", "below_conduction_band_eV": 0.91}, {"charges": "0/-2", "above_valence_band_eV": 1.13, "below_conduction_band_eV": 0.33}], "formation_energy_with_fermi_level_at_valence_band_top_eV": {"+3": 1.31, "+2": 1.04, "+1": 1.71, "0": 2.13, "-1": 3.49, "-2": 4.39}, "formation_energy_with_fermi_level_in_mid_gap_eV": 2.13, "growth_for_these_energies": {"favours_the_defect": "most", "chemical_potentials_from_elements_at_0_K_eV": {"Mn": -1.8}, "in_equilibrium_with": ["the phases into which the crystal would decompose, in its place", "elemental Ge", "solid GeS₂ from the Materials Project", "solid Mn₂GeS₄"]}, "unpaired_electrons": {"+2": 5, "0": 5, "-2": 5}, "capture_of_a_carrier": {"charge_before": 2, "captures": "electron", "zero_phonon_line_eV": 0.79, "relaxation_energy_eV": null, "mean_phonon_energy_meV": null, "huang_rhys_factor": null, "classical_barrier_to_nonradiative_capture_eV": null, "emission_peak_if_radiative_eV": null, "emission_width_at_300_K_eV": null}}, "bader_charges": {"method": "Bader's partition of r²SCAN+rVV10's density in our DFT code, on VASP's structures and spins, in units of e. They are usually much smaller than formal charges.", "by_the_cell's_charge": {"+2": {"guest": 1.12, "nearest_neighbours": [{"element": "Ge", "count": 1, "mean_charge": 0.66, "in_the_perfect_crystal": 0.74}, {"element": "Se", "count": 3, "mean_charge": -0.75, "in_the_perfect_crystal": -0.68}, {"element": "S", "count": 1, "mean_charge": -0.95, "in_the_perfect_crystal": -0.86}]}, "0": {"guest": 1.07, "nearest_neighbours": [{"element": "Ge", "count": 1, "mean_charge": 0.36, "in_the_perfect_crystal": 0.74}, {"element": "Se", "count": 2, "mean_charge": -0.78, "in_the_perfect_crystal": -0.68}, {"element": "S", "count": 1, "mean_charge": -0.96, "in_the_perfect_crystal": -0.86}]}, "−2": {"guest": 1.02, "nearest_neighbours": [{"element": "Ge", "count": 1, "mean_charge": 0.01, "in_the_perfect_crystal": 0.74}, {"element": "Se", "count": 2, "mean_charge": -0.81, "in_the_perfect_crystal": -0.68}, {"element": "S", "count": 1, "mean_charge": -0.97, "in_the_perfect_crystal": -0.86}]}}}, "second_code": {"method": "Our DFT code repeated the stable states in r²SCAN+rVV10 as single points on VASP's structures and spins, with its own PAW files and its own energies of the elements. It then searched each for a lower electronic state, with the spin free and the atoms held. The structures, the band edges, any change in a larger supercell and any hydrogen-like estimate are taken from the first calculation, so those aren't checked.", "levels_above_valence_band": {"(+2/0)": {"difference_as_percent_of_the_gap": -0.4}, "(0/−2)": {"VASP_eV": 1.13, "dft_eV": 1.14, "difference_as_percent_of_the_gap": 1.0}}, "formation_energy_from_the_elements_in_mid_gap": {"VASP_eV": 0.34, "dft_eV": 0.33, "difference_as_percent": -3.2}, "search_by_charge": {"+2": "It found no state more than 0.05 eV lower.", "0": "It found no state more than 0.05 eV lower.", "−2": "It found no state more than 0.05 eV lower."}}}, "HSE06": {"method": {"name": "HSE06 supercell at one k-point, with the atoms relaxed from where r²SCAN+rVV10 left them after a search in PBEsol, and from the structures that were supplied afterwards, and corrected for its size, with r²SCAN+rVV10's changes of energy in a larger supercell of 144 atoms at four k-points", "program": "Our DFT code, after the semilocal runs in VASP 6.6.1, with our own scripts for the search, the relaxations and the size correction", "known_error": "As it's run here, against 9 measured levels of interstitials (all in Si or Ge), this method was 0.13 eV off on average, or 12% of the gap (28% at worst), where guessing mid-gap is 26% off. Any that it didn't find in the gap (2) count as at its edge. That missed our pass mark, since it lacked over a fifth of the levels. It gave no value for 1 more. The tests of the method as it's run here weren't blind: the calculation, and our rules for which values count, were refined after results on those cases had been seen, though nothing was fitted to them."}, "values": {"host_band_gap_eV": 1.46, "stable_charges": [2, 0, -2], "further_charges_may_be_stable": true, "transition_levels": [{"charges": "+2/0", "above_valence_band_eV": 0.57, "below_conduction_band_eV": 0.9}, {"charges": "0/-2", "above_valence_band_eV": 1.21}]}}, "DD-RSH-CAM": {"method": {"name": "DD-RSH-CAM supercell at one k-point, with the atoms relaxed from where r²SCAN+rVV10 left them after a search in PBEsol, and from the structures that were supplied afterwards, and corrected for its size, with r²SCAN+rVV10's changes of energy in a larger supercell of 144 atoms at four k-points", "program": "Our DFT code, after the semilocal runs in VASP 6.6.1, with our own scripts for the search, the relaxations and the size correction", "known_error": "As it's run here, against 9 measured levels of interstitials (all in Si or Ge), this method was 0.23 eV off on average, or 20% of the gap (54% at worst), and mostly too high, where guessing mid-gap is 26% off. Any that it didn't find in the gap (2) count as at its edge. That missed our pass mark, since it lacked over a fifth of the levels. It gave no value for 1 more. The tests of the method as it's run here weren't blind: the calculation, and our rules for which values count, were refined after results on those cases had been seen, though nothing was fitted to them."}, "values": {"host_band_gap_eV": 1.41, "stable_charges": [2, 0, -2], "further_charges_may_be_stable": true, "transition_levels": [{"charges": "+2/0", "above_valence_band_eV": 0.59, "below_conduction_band_eV": 0.82}, {"charges": "0/-2", "above_valence_band_eV": 1.19, "below_conduction_band_eV": 0.23}]}}}, "formation_energy_from_the_elements_in_mid_gap": {"about": "The guest comes from its element at 0 K, and any atom that it replaces returns to its own, so no compound limits their chemical potentials. The Fermi level is in the middle of HSE06's gap, and each method has its own lowest charge there. The elements have r²SCAN's structures and magnetic orders in each method, but for weak moments and moves worth under 0.05 eV, and any change that r²SCAN found in a larger supercell is added in each. Unless it's noted otherwise, the r²SCAN and rev-vdW-DF2 values are VASP's, shifted by our DFT code's difference from it on single points in r²SCAN. The HSE06 value comes from the same code and supercells as its levels, with no dispersion forces. The rev-vdW-DF2 value comes from single points in VASP on r²SCAN's structures and spins, at each charge within 0.5 eV of the lowest in r²SCAN. HSE06's and rev-vdW-DF2's formation energies haven't been checked against measurements. The charge in mid-gap is 0 in r²SCAN+rVV10, 0 in HSE06, +1 in rev-vdW-DF2. HSE06's value rests on elemental Mn, and a hybrid is poorly suited to a magnetic metal.", "r²SCAN+rVV10": {"program": "VASP, shifted towards our DFT code", "charge": 0, "energy_eV": 0.33}, "HSE06": {"program": "our DFT code", "charge": 0, "energy_eV": -0.26, "by_charge_with_fermi_level_at_valence_band_top_eV": {"+2": -1.4, "0": -0.26, "−2": 2.16}}, "rev-vdW-DF2": {"program": "VASP, shifted towards our DFT code", "charge": 1, "energy_eV": 1.08}, "agreement": {"on_the_sign": "they disagree", "spread_eV": 1.34, "spread_as_percent_of_the_mean_size": 241}}, "explaining_quantities": {"about": "These are for the first supercell, and the charges that came out stable, except those whose energy is only an estimate. Each functional relaxes from the last one's structure, and stops once it's predicted to gain under 8 meV more (16 in r²SCAN, after its first step), so distances may be a few hundredths of an Å off its own minimum, or still the last one's. One k-point can split bonds that should be equal, by as much as 6% for a soft centre in a narrow gap, and so a splitting of that size doesn't show a real distortion. A guest's move off its site may be false too. Orbitals are Kohn–Sham ones at the supercell's one k-point, which misses the band edges, and count from that functional's own valence-band top with no correction for the cell's charge, so they aren't transition levels. The nearest atoms needn't all be bonded.", "host_band_edges_on_r²SCAN+rVV10's_structure_with_the_mean_potentials_aligned": {"r²SCAN+rVV10": {"valence_band_top_eV": 0.0, "conduction_band_bottom_eV": 1.1}, "HSE06": {"valence_band_top_eV": -0.16, "conduction_band_bottom_eV": 1.3}}, "host_static_permittivity_in_r²SCAN_principal_values": [17.0, 17.6, 21.9], "r²SCAN+rVV10": {"moments_and_shares": "within VASP's atomic spheres", "by_charge": {"+2": {"nearest_atoms_Å": {"S": [2.36], "Se": [2.56, 2.58, 2.59], "Ge": [2.86, 2.88]}, "largest_move_of_a_host_atom_Å": 1.13, "the_cell's_moment_μB": 5, "moment_on_the_guest_μB": 4.22, "highest_filled_orbital": {"eV": -0.07, "percent_on_the_guest": 10}, "lowest_empty_orbital": {"eV": 1.03, "percent_on_the_guest": 11}}, "0": {"nearest_atoms_Å": {"S": [2.37], "Ge": [2.54], "Se": [2.55, 2.57]}, "largest_move_of_a_host_atom_Å": 2.25, "the_cell's_moment_μB": 5, "moment_on_the_guest_μB": 4.28, "highest_filled_orbital": {"eV": 0.02, "percent_on_the_guest": 7}, "lowest_empty_orbital": {"eV": 1.16, "percent_on_the_guest": 5}}, "-2": {"nearest_atoms_Å": {"S": [2.45], "Se": [2.52, 2.59], "Ge": [2.54]}, "largest_move_of_a_host_atom_Å": 2.34, "the_cell's_moment_μB": 5, "moment_on_the_guest_μB": 4.3, "highest_filled_orbital": {"eV": 0.41, "percent_on_the_guest": 5}, "lowest_empty_orbital": {"eV": 1.27, "percent_on_the_guest": 5}}}}, "HSE06": {"moments_and_shares": "Hirshfeld's and Voronoi's, in our DFT code", "by_charge": {"+2": {"nearest_atoms_Å": {"S": [2.38], "Se": [2.58, 2.61, 2.63], "Ge": [2.92, 2.93]}, "largest_move_of_a_host_atom_Å": 1.15, "the_cell's_moment_μB": 5, "moment_on_the_guest_μB": 4.44, "highest_filled_orbital": {"eV": -0.08, "percent_on_the_guest": 2}, "lowest_empty_orbital": {"eV": 1.45, "percent_on_the_guest": 4}}, "0": {"nearest_atoms_Å": {"S": [2.39], "Se": [2.58, 2.6], "Ge": [2.58]}, "largest_move_of_a_host_atom_Å": 2.3, "the_cell's_moment_μB": 5, "moment_on_the_guest_μB": 4.53, "highest_filled_orbital": {"eV": 0.01, "percent_on_the_guest": 4}, "lowest_empty_orbital": {"eV": 1.54, "percent_on_the_guest": 2}}, "-2": {"nearest_atoms_Å": {"S": [2.47], "Se": [2.55, 2.61], "Ge": [2.59]}, "largest_move_of_a_host_atom_Å": 2.39, "the_cell's_moment_μB": 5, "moment_on_the_guest_μB": 4.57, "highest_filled_orbital": {"eV": 0.44, "percent_on_the_guest": 1}, "lowest_empty_orbital": {"eV": 1.66, "percent_on_the_guest": 2}}}}, "DD-RSH-CAM": {"moments_and_shares": "Hirshfeld's and Voronoi's, in our DFT code", "by_charge": {"+2": {"nearest_atoms_Å": {"S": [2.4], "Se": [2.6, 2.64, 2.67], "Ge": [2.95, 2.95]}, "largest_move_of_a_host_atom_Å": 1.18, "the_cell's_moment_μB": 5, "moment_on_the_guest_μB": 4.6, "highest_filled_orbital": {"eV": -0.08, "percent_on_the_guest": 1}, "lowest_empty_orbital": {"eV": 1.43, "percent_on_the_guest": 2}}, "0": {"nearest_atoms_Å": {"S": [2.42], "Ge": [2.62], "Se": [2.62, 2.64]}, "largest_move_of_a_host_atom_Å": 2.32, "the_cell's_moment_μB": 5, "moment_on_the_guest_μB": 4.69, "highest_filled_orbital": {"eV": -0.01, "percent_on_the_guest": 3}, "lowest_empty_orbital": {"eV": 1.49, "percent_on_the_guest": 1}}, "-2": {"nearest_atoms_Å": {"S": [2.5], "Se": [2.58, 2.64], "Ge": [2.62]}, "largest_move_of_a_host_atom_Å": 2.41, "the_cell's_moment_μB": 5, "moment_on_the_guest_μB": 4.71, "highest_filled_orbital": {"eV": 0.41, "percent_on_the_guest": 2}, "lowest_empty_orbital": {"eV": 1.62, "percent_on_the_guest": 1}}}}}, "structure": {"host": {"relaxed_in": "r²SCAN+rVV10", "relaxed_by": "our DFT code", "cell": {"a": 5.879, "b": 5.879, "c": 11.485, "alpha": 101.76, "beta": 102.22, "gamma": 100.71}, "sites": [["Ge", "2i", 0.1277, 0.246, 0.1248], ["Ge", "2i", 0.2418, 0.616, 0.6208], ["Ge", "2i", 0.2437, 0.8702, 0.3798], ["Ge", "2i", 0.3627, 0.2547, 0.8678], ["Se", "2i", 0.2075, 0.697, 0.1512], ["Se", "2i", 0.2975, 0.8064, 0.8498], ["Se", "2i", 0.3033, 0.2989, 0.3545], ["S", "2i", 0.1889, 0.2112, 0.6502]], "starting_structure": "an ordered model of a disordered alloy, made by putting other elements into a structure from the Materials Project or the Crystallography Open Database and relaxing it with the learned potential PET-OMat"}, "defect_in_r²SCAN+rVV10": {"supercell_vectors_Å": [[-11.759, 0.017, -0.021], [3.539, -2.952, -10.849], [-3.71, -11.548, 0.007]], "the_16_nearest_atoms_from_the_guest_by_charge_Å": {"+2": [["S", 1.74, -1.45, 0.66], ["Se", 1.02, 1.49, -1.81], ["Se", -1.96, 1.57, 0.58], ["Se", -1.3, -1.34, -1.79], ["Ge", 0.57, 2.34, 1.54], ["Ge", -2.26, -0.92, 1.54], ["Ge", 0.89, -0.78, -2.95], ["Ge", 0.41, -0.31, 3.4], ["Ge", -2.4, 1.9, -2.03], ["Se", 3.9, 1.56, 0.51], ["Se", -0.8, -4.14, 0.52], ["Ge", 4.07, -0.97, 0.86], ["Ge", 1.72, -3.84, 0.85], ["Ge", 3.52, 1.87, -2.0], ["Ge", -1.19, -3.88, -1.98], ["S", 0.59, 4.51, 0.58]], "0": [["S", 0.07, 2.36, -0.13], ["Ge", 0.53, -1.96, 1.53], ["Se", 0.57, -0.68, -2.39], ["Se", -2.48, -0.68, -0.12], ["Se", -1.31, 0.76, 3.02], ["Ge", 2.17, 0.45, 2.72], ["Se", 3.48, -0.64, -0.18], ["Ge", 2.44, 2.61, 0.16], ["Ge", -0.36, 2.58, -2.52], ["S", 1.24, -3.6, -0.1], ["Ge", -2.84, -0.3, -2.61], ["Ge", -2.41, -3.17, 0.05], ["Ge", 3.05, -0.31, -2.7], ["Ge", 0.68, -3.16, -2.59], ["S", 2.36, -1.96, 2.96], ["Ge", -3.44, 2.59, 0.15]], "-2": [["S", -0.02, 2.45, -0.04], ["Se", 0.47, -0.54, -2.42], ["Ge", 0.77, -0.94, 2.24], ["Se", -2.55, -0.46, -0.02], ["Se", 3.33, -0.45, -0.13], ["S", 1.04, -3.42, -0.17], ["Ge", 1.78, 1.24, 2.9], ["Se", -1.49, 1.13, 3.12], ["Ge", 2.32, 2.81, 0.27], ["Ge", -0.46, 2.78, -2.39], ["Ge", -2.94, -0.13, -2.5], ["Ge", -2.49, -2.97, 0.23], ["Ge", 2.94, -0.11, -2.64], ["Ge", -1.16, -2.35, 2.97], ["Ge", 0.57, -3.06, -2.54], ["Se", 2.84, 2.41, -2.29]]}}}, "notes": {"on all the methods": ["Charges from +3 to −2 were calculated, in a supercell of 64 atoms whose images lie 11.8 Å apart. There, at one mean-value k-point, away from Γ, VASP relaxed 221 defect structures with PBEsol, and then, with r²SCAN+rVV10, the best at each charge that the defect held. A relaxation stops, often at its first step in the second functional, once it is predicted to gain under 4 meV more in the first or 8 meV in the second (16 after its first step), and that gain is counted. One that runs out of steps may have up to 50 meV left. The size correction (after Kumagai and Oba) uses a static permittivity of 17 to 22 by axis. Of the structures in PBEsol, 120 began from random places, at charges of +3, +2, +1, 0 and −1. An earlier best structure at each such charge was also relaxed further in PBEsol, towards a tolerance of 0.2 meV. Where PBEsol left other forms near the best there, the lowest few were relaxed in r²SCAN+rVV10 too. Last, three in PBEsol began from the best structure of a nearby charge. That stage, with its finds carried to nearby charges, lowered the first supercell's own state by 0.20 eV at +1, 0.33 eV at 0 and 0.28 eV at −1. After all that, three more structures were supplied, since other runs of ours suggested a lower state or a further stable charge. At 0, −1 and −2 there were three that we had reached by relaxations, at this charge or others, from a starting structure with the guest in a host atom's place and that atom beside it. Each was relaxed in r²SCAN+rVV10 in the first supercell and, if it was sound there, in the larger one, which decides. That lowered r²SCAN+rVV10's own state by 0.51 eV at 0 and 0.54 eV at −1. At −2 it gave the only state that the defect holds by itself in r²SCAN+rVV10. This study's search in PBEsol hadn't reached −2. Each form that we had reached so was also tried in PBEsol at any nearby charge where it seemed promising, and only the best were supplied.", "But for what was supplied, only its likeliest places and some random ones were calculated, so a lower one may have been missed.", "A guest that takes a host atom's site, and leaves that atom between the others, can count as this defect too, but the search often misses such forms. The values aren't compared with those of the two as separate defects, which may cost less.", "At a charge of 0 and −2 it has in effect taken one Ge's site in the first supercell, so the atom without a site is the host's.", "Only the nearest neighbours are listed, so longer bonds may be left out.", "Every value leaves out spin–orbit coupling, which in r²SCAN+rVV10 hardly changes the host's gap.", "The host was relaxed with its symmetry kept. On a coarser k-mesh that both codes took, VASP's gap with the supercell's PAW files differs from our DFT code's in HSE06 by −0.006 eV (−0.4%), and in DD-RSH-CAM by +0.026 eV (+1.8%).", "DD-RSH-CAM's share of exact exchange comes from the electronic permittivity in r²SCAN, and wasn't made self-consistent. Fitted to the screening in the random-phase approximation on r²SCAN's bands, its inverse range is 1.24 Å⁻¹.", "The search can still miss a lower structure. In 91 settled defects of a random sample, twelve further random starting structures at each charge that they held lowered the least energy at some Fermi level by over 0.1 eV in 11, in r²SCAN's first supercell. The median of those falls was 0.4 eV (17% of the gap), and the largest 1.9 eV. Counting unstable charges too, 27 of 424 states fell by over 0.1 eV. This record's search had one more round than was tested there, and how often that still misses a structure wasn't measured.", "At a charge of +1, 0 and −1, the search's last stage replaced its earlier state, for a gain of under 0.5 eV. That earlier state could still be the lower in a larger supercell or a hybrid.", "To scale any error here, 0.1 eV is 6.9% of this crystal's gap in HSE06. The tests and other runs of ours that the methods' notes cite mostly used earlier builds of the programs."], "on r²SCAN+rVV10": ["Aligned by the mean electrostatic potential, HSE06's valence-band top lies 0.16 eV below r²SCAN+rVV10's, and its conduction-band bottom 0.19 eV above r²SCAN+rVV10's, whose gap is 1.10 eV with the supercell's settings. Unless it is said below, a deep level stays put while those edges move, so its depth changes by that edge's shift.", "With r²SCAN+rVV10, VASP also relaxed the states that are stable or nearly so in a larger supercell, of 144 atoms whose images lie 15.6 Å apart, and corrected them likewise. That changed their energies by +0.03 eV at +3, +0.06 eV at +2, +0.02 eV at +1, −0.03 eV at 0, −0.03 eV at −1 and −0.07 eV at −2. In that cell they and the perfect crystal were last relaxed with four k-points in place of one, which by itself changed their energies by up to 0.03 eV, except that a state with a trapped or a widely spread carrier kept one, and takes that change from a state without it. The results include those changes, while the structures and the relaxation that follows a capture are the first cell's. Any other charge takes the change of the nearest one that was repeated. Counting from the valence-band top, the first cell alone gave (+2/0) at 0.59 eV; (0/−2) at 1.15 eV.", "The level (+2/0) takes more than one electron at once (negative U), and there the charge +1 lies 0.12 eV higher. The level (0/−2) takes more than one electron at once (negative U), and there the charge −1 lies 0.23 eV higher.", "At a charge of +2, with five unpaired electrons and 93% of the atoms' spin on one Mn, it has 1 S at 2.36 Å, 3 Se at 2.56 to 2.59 Å and 1 Ge at 2.86 Å, and one Ge atom has moved 1.1 Å away from it. At a charge of 0, with five unpaired electrons and 95% of the atoms' spin on one Mn, it has 1 S at 2.37 Å, 1 Ge at 2.54 Å and 2 Se at 2.56 Å, and one Ge atom has moved 2.3 Å away from it. At a charge of −2, with five unpaired electrons and 95% of the atoms' spin on one Mn, it has 1 S at 2.45 Å, 2 Se at 2.52 to 2.59 Å and 1 Ge at 2.54 Å, and one Ge atom has moved 2.3 Å away from it.", "These energies put the crystal 31 meV per atom above its competing phases of other formulas, so it is taken as level with them, which narrows the chemical potentials' range or fixes them. From its element at 0 K, whatever else that would form, it costs 1.80 eV less.", "At a charge of +2 the defect can capture an electron from the conduction-band bottom, which frees 0.79 eV. The atoms then rearrange, by 27.2 amu^½ Å in mass-weighted distance. An atom moves by 1.5 Å or more, even to the nearest copy of the final structure. Any error in HSE06's gap passes into these energies. This capture is at the level (+2/+1), 0.67 eV above the valence-band top and 0.79 eV below the conduction-band bottom. That isn't among the levels above, since the state at a charge of +1 misses being stable by 0.12 eV where it comes nearest. In that state, with four unpaired electrons and 90% of the atoms' spin on one Mn, it has 2 S at 2.28 to 2.33 Å, 2 Ge at 2.56 to 2.62 Å and 1 Se at 2.56 Å, and one Ge atom has moved 0.8 Å away from it. With the atoms held, the captured electron's level lies near its band as the supercell's own run has that, which needn't be at the edge from which these energies count. So it may be mixed with that band's states, which would weaken the forces, and the relaxation energy, the phonons' energy, the Huang–Rhys factor, the barrier and any emission aren't settled. One pair of parabolas doesn't describe so long a move, so the phonons' energy, the Huang–Rhys factor and the barrier can't be trusted. This isn't the light of a transition within Mn's own d or f shells, which wasn't calculated. In our tests of an earlier version of this method in GaN, emission peaks were 0.15 to 0.9 eV too low, or 4 to 26% of its gap. This capture's relaxation rests on one k-point in the first supercell, and has no usable check on more. ", "Where Mn has a partly filled d or f shell, its levels are less sure, since r²SCAN misplaces such a shell. The study stops at a charge of −2, though the defect may have room for more electrons. So a level may be missing, and the formation energy too high where the Fermi level is high.", "At a charge of +3, where it isn't stable, the last carriers may be the band's own, which only so small a cell holds near the defect.", "The chemical potentials rest on energies at 0 K in r²SCAN+rVV10, by our DFT code, of the elements, the host and any competing phases, each relaxed within its symmetry and searched for lower magnetic states in small cells. Those phases were picked from lists of known and predicted crystals by earlier calculations and learned potentials' estimates, so one may have been missed. Unmeasured cells that seem to be only the host with a little of the guest weren't counted."], "on HSE06": ["Our DFT code then relaxed the perfect cell and eight of the defect's structures in HSE06, on the same lattice but without dispersion forces. The perfect cell's atoms moved by up to 0.02 Å, which gained 0.02 eV, and the defect's structures were given the same moves beforehand. The valence-band top and the gap of 1.47 eV are HSE06's by our DFT code for the crystal's own cell, whose atoms were relaxed likewise, but on a k-mesh and with its symmetry kept. That widened the gap by 0.01 eV.", "At each structure's end our DFT code searched for a lower electronic state, with the net spin free. The atoms were held in that search, so it can miss a state that is lower only once they have moved. For the states that count it found none more than 0.03 eV lower.", "Last, this hybrid relaxed the defect straight from each supplied structure. At 0, −1 and −2 that gave the state that counts, whose gain on relaxing is from there.", "With r²SCAN+rVV10, VASP also relaxed the states that are stable or nearly so in a larger supercell, of 144 atoms whose images lie 15.6 Å apart, and corrected them likewise. That changed their energies by +0.03 eV at +3, +0.06 eV at +2, +0.02 eV at +1, −0.03 eV at 0, −0.03 eV at −1 and −0.07 eV at −2. In that cell they and the perfect crystal were last relaxed with four k-points in place of one, which by itself changed their energies by up to 0.03 eV, except that a state with a trapped or a widely spread carrier kept one, and takes that change from a state without it. HSE06 wasn't run in that cell, and its energies at those charges are given the same changes. Any other charge takes the change of the nearest one that was repeated.", "As the Fermi level rises through the gap, the defect's charge goes from +2 to 0, then −2. (+2/0) lies 0.57 eV above the valence-band top and 0.90 eV below the conduction-band bottom. It takes more than one electron at once (negative U), and there the charge +1 lies 0.32 eV higher. (0/−2) lies 1.21 eV above the valence-band top and 0.25 eV below the conduction-band bottom. It takes more than one electron at once (negative U), and there the charge −1 lies 0.31 eV higher.", "Counting from the valence-band top, the study from r²SCAN+rVV10's energies, in HSE06's gap of 1.46 eV on r²SCAN's structure, has (+2/0) at 0.54 eV; (0/−2) at 1.13 eV.", "At a charge of +2, with five unpaired electrons and 89% of the atoms' spin on one Mn, it has 1 S at 2.38 Å and 3 Se at 2.58 to 2.63 Å, and one Ge atom has moved 1.2 Å away from it. At a charge of 0, with five unpaired electrons and 91% of the atoms' spin on one Mn, it has 1 S at 2.39 Å, 1 Ge at 2.58 Å and 2 Se at 2.59 Å, and one Ge atom has moved 2.3 Å away from it. At a charge of −2, with five unpaired electrons and 91% of the atoms' spin on one Mn, it has 1 S at 2.47 Å, 2 Se at 2.55 to 2.61 Å and 1 Ge at 2.59 Å, and one Ge atom has moved 2.4 Å away from it.", "The defect's own relaxation in HSE06 gained 0.07 eV at +3, 0.06 eV at +2, 0.07 eV at +1, 0.03 eV at 0, 0.03 eV at −1 and 0.03 eV at −2.", "The following capture's numbers are only for information, and aren't settled, since one of its two states isn't counted as stable. At a charge of +1 the defect can capture a hole from the valence-band top, which frees 0.89 eV. The atoms then rearrange, by 27.7 amu^½ Å in mass-weighted distance, and give 0.72 eV to phonons, so the emission peaks at 0.17 eV. Of that relaxation, 0.11 eV is the correction for the cell's size, mostly for the ions' polarisation beyond it. The motion and its forces are only those within the cell. An atom moves by 1.5 Å or more, even to the nearest copy of the final structure. By the forces that set off that motion, the phonons' mean energy is 14 meV, and so the Huang–Rhys factor is 52. That makes the band 0.24 eV wide at half its height in the cold, and 0.46 eV at 300 K. The two states' parabolas cross 0.01 eV up, which is the classical barrier to capture without light. Any error in HSE06's gap passes into these energies. This capture is at the level (+2/+1), 0.89 eV above the valence-band top and 0.58 eV below the conduction-band bottom. That isn't among the levels above, since the state at a charge of +1 misses being stable by 0.32 eV where it comes nearest. In that state, with four unpaired electrons and 85% of the atoms' spin on one Mn, it has 2 S at 2.32 to 2.37 Å, 1 Se at 2.58 Å and 2 Ge at 2.62 to 2.69 Å, and 2 Ge atoms have moved 0.6 to 0.7 Å away from it.", "Where Mn has a partly filled d or f shell, its levels are less sure, since its starting structures and spins come mostly from semilocal functionals, and a hybrid too can misplace such a shell. That near the conduction-band bottom, and at so high a charge, (0/−2) may not lie in the gap at all, given the error of the correction for the cell's size. The study stops at a charge of −2, though the defect may have room for more electrons. So a level may be missing where the Fermi level is high."], "on DD-RSH-CAM": ["Our DFT code then relaxed the perfect cell and eight of the defect's structures in DD-RSH-CAM, on the same lattice but without dispersion forces. The perfect cell's atoms moved by up to 0.02 Å, which gained 0.01 eV, and the defect's structures were given the same moves beforehand. The valence-band top and the gap of 1.41 eV are DD-RSH-CAM's by our DFT code for the crystal's own cell, whose atoms were relaxed likewise, but on a k-mesh and with its symmetry kept. That hardly changed the gap. DD-RSH-CAM's share of exact exchange falls from 100% at short range to 8% at long range, which is the inverse of the crystal's electronic permittivity, and is half way between at 0.4 Å.", "At each structure's end our DFT code searched for a lower electronic state, with the net spin free. The atoms were held in that search, so it can miss a state that is lower only once they have moved. For the states that count it found none more than 0.03 eV lower.", "Last, this hybrid relaxed the defect straight from each supplied structure. At 0, −1 and −2 that gave the state that counts, whose gain on relaxing is from there.", "With r²SCAN+rVV10, VASP also relaxed the states that are stable or nearly so in a larger supercell, of 144 atoms whose images lie 15.6 Å apart, and corrected them likewise. That changed their energies by +0.03 eV at +3, +0.06 eV at +2, +0.02 eV at +1, −0.03 eV at 0, −0.03 eV at −1 and −0.07 eV at −2. In that cell they and the perfect crystal were last relaxed with four k-points in place of one, which by itself changed their energies by up to 0.03 eV, except that a state with a trapped or a widely spread carrier kept one, and takes that change from a state without it. DD-RSH-CAM wasn't run in that cell, and its energies at those charges are given the same changes. Any other charge takes the change of the nearest one that was repeated.", "As the Fermi level rises through the gap, the defect's charge goes from +2 to 0, then −2. (+2/0) lies 0.59 eV above the valence-band top and 0.82 eV below the conduction-band bottom. It takes more than one electron at once (negative U), and there the charge +1 lies 0.54 eV higher. (0/−2) lies 1.19 eV above the valence-band top and 0.23 eV below the conduction-band bottom. It takes more than one electron at once (negative U), and there the charge −1 lies 0.30 eV higher.", "Counting from the valence-band top, the study from r²SCAN+rVV10's energies, in HSE06's gap of 1.5 eV, has (+2/0) at 0.54 eV; (0/−2) at 1.13 eV. That puts (+2/0) 0.91 eV and (0/−2) 0.33 eV below HSE06's conduction-band bottom.", "At a charge of +2, with five unpaired electrons and 92% of the atoms' spin on one Mn, it has 1 S at 2.40 Å and 3 Se at 2.60 to 2.67 Å, and 2 Ge atoms have moved 0.9 to 1.2 Å away from it. At a charge of 0, with five unpaired electrons and 94% of the atoms' spin on one Mn, it has 1 S at 2.42 Å, 1 Ge at 2.62 Å and 2 Se at 2.63 Å, and one Ge atom has moved 2.3 Å away from it. At a charge of −2, with five unpaired electrons and 94% of the atoms' spin on one Mn, it has 1 S at 2.50 Å, 2 Se at 2.58 to 2.64 Å and 1 Ge at 2.62 Å, and one Ge atom has moved 2.4 Å away from it.", "In DD-RSH-CAM some of the charge is in a band at a charge of +3, so that state is left out.", "The defect's own relaxation in DD-RSH-CAM gained 0.10 eV at +2, 0.21 eV at +1, 0.07 eV at 0, 0.08 eV at −1 and 0.07 eV at −2.", "The following capture's numbers are only for information, and aren't settled, since one of its two states isn't counted as stable. At a charge of −2 the defect can capture a hole from the valence-band top, which frees 0.88 eV. The atoms then move, by 4.8 amu^½ Å in mass-weighted distance, and give 0.21 eV to phonons, so the emission peaks at 0.67 eV. Of that relaxation, 0.05 eV is the correction for the cell's size, mostly for the ions' polarisation beyond it. The motion and its forces are only those within the cell. By the forces that set off that motion, the phonons' mean energy is 18 meV, and so the Huang–Rhys factor is 12. That makes the band 0.14 eV wide at half its height in the cold, and 0.25 eV at 300 K. The two states' parabolas cross 0.54 eV up, which is the classical barrier to capture without light. Any error in DD-RSH-CAM's gap passes into these energies. This capture is at the level (−1/−2), 0.88 eV above the valence-band top and 0.53 eV below the conduction-band bottom. That isn't among the levels above, since the state at a charge of −1 misses being stable by 0.30 eV where it comes nearest. In that state, with four unpaired electrons and 83% of the atoms' spin on one Mn, it has 1 S at 2.47 Å, 2 Se at 2.56 to 2.63 Å and 1 Ge at 2.63 Å, and one Ge atom has moved 2.3 Å away from it.", "Where Mn has a partly filled d or f shell, its levels are less sure, since its starting structures and spins come mostly from semilocal functionals, and a hybrid too can misplace such a shell. That near the conduction-band bottom, and at so high a charge, (0/−2) may not lie in the gap at all, given the error of the correction for the cell's size. The study stops at a charge of −2, though the defect may have room for more electrons. So a level may be missing where the Fermi level is high."]}, "run_times": ["HSE06 single point, with a search for lower states, in our DFT code, 2 runs (64 to 65 atoms): 386 to 697 s each on 8 vCPUs (AMD EPYC, Intel Xeon).", "HSE06 relaxation, with a search for lower states, in our DFT code, 7 runs (64 to 65 atoms): 206 to 1,989 s each on 8 vCPUs (AMD EPYC, Intel Xeon).", "HSE06 band edges of the host in our DFT code, 2 runs (16 atoms): 40 to 44 s each on 16 vCPUs (Intel Xeon).", "HSE06 relaxation of the host's own cell in our DFT code (16 atoms): 236 s on 8 vCPUs (Intel Xeon).", "DD-RSH-CAM single point, with a search for lower states, in our DFT code (64 atoms): 449 s on 8 vCPUs (AMD EPYC).", "DD-RSH-CAM relaxation, with a search for lower states, in our DFT code, 6 runs (64 to 65 atoms): 338 to 1,977 s each on 8 vCPUs (AMD EPYC, Intel Xeon).", "DD-RSH-CAM band edges of the host in our DFT code, 2 runs (16 atoms): 51 to 60 s each on 16 vCPUs (Intel Xeon).", "DD-RSH-CAM relaxation of the host's own cell in our DFT code (16 atoms): 495 s on 8 vCPUs (Intel Xeon).", "HSE06 relaxation, with a search for lower states, in our DFT code, 3 runs (65 atoms): 26 to 42 s each on one H100.", "DD-RSH-CAM relaxation, with a search for lower states, in our DFT code, 3 runs (65 atoms): 35 to 51 s each on one H100.", "DD-RSH-CAM single point, with a search for lower states, in our DFT code (65 atoms): 28 s on one H100.", "HSE06 single point of a reference in our DFT code (29 atoms): 716 s on 8 vCPUs (AMD EPYC).", "r²SCAN+rVV10 single point, with a search for lower states, in our DFT code, 4 runs (64 to 65 atoms): 57 to 528 s each on 8 vCPUs (AMD EPYC, AMD EPYC 9755, Intel Xeon).", "r²SCAN+rVV10 single point of a reference in our DFT code (29 atoms): 79 s on 8 vCPUs (AMD EPYC)."]}